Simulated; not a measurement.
{"formula": "Sc2Zn3Al", "space_group": "Fmmm", "property": "magnetic ground state among collinear orders", "method": {"name": "r²SCAN", "program": "dft", "known_error": "On metals with no moment on V to Ni or in an f shell in our tests, it told rightly whether a magnet has a net moment or is an antiferromagnet in 4 of 7, gave moments to 7 of 18 that have no magnetic order, and made weak magnets' moments several times too large. Its competing phases and elements may have used one too. Put on one zero, their energies agreed within 0.13 meV per atom in nine of ten, but about one magnetic run in fifty ended in another state."}, "notes": ["The moments are spins alone, and a site's is that within a sphere whose radius is about 0.4 of its atom's shortest bond.", "A label such as Sc1 counts that element's sites, in the structure's order.", "The polarisation is averaged over about 0.1 eV."], "caution": "Some of these results are doubtful; see the notes after them.", "values": {"magnetic_order": "ferromagnetic", "kind_of_order_is_decided_in_this_method": true, "net_moment_μB_per_formula_unit": 0.62, "magnetisation_T": 0.069, "site_moments_μB": {"Sc1": 0.17, "Sc2": 0.18}, "spin_polarisation_at_fermi_level_percent": 14, "list_of_orders": [{"order": "parallel spins", "energy_meV_per_magnetic_atom": 0}, {"order": "no moments", "energy_meV_per_magnetic_atom": 6.4}]}, "structure": {"cell": {"a": 6.388, "b": 8.694, "c": 15.052}, "sites": [["Sc", "8f", 0.25, 0.25, 0.25], ["Sc", "8g", 0.2472, 0, 0], ["Zn", "8i", 0, 0, 0.1655], ["Zn", "16m", 0, 0.2489, 0.0826], ["Al", "8i", 0, 0, 0.3335]], "relaxed_in": "r²SCAN", "starting_structure": "a calculated one from the Alexandria database"}, "ground_state": {"method": "r²SCAN", "program": "dft", "energy_above_hull_meV_per_atom": 8}, "notes_on_the_results": {"notes": ["By their coarse meshes of k-points, the list's energies can be several meV off.", "DFT often gives a metal weak moments that the real one lacks, so this one's may not be real.", "This is the lowest state found from 17 collinear starts. The list's distances and energies, per Sc, are from rougher runs with fewer k-points, on the structure relaxed from parallel spins. With the two compared states relaxed and with the full k-points, the best other state lies 7.0 meV per Sc higher."]}}